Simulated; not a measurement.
{"formula": "Ca3La4Co2", "space_group": "C2/m", "property": "relaxed structure and formation energy", "method": {"name": "r²SCAN", "program": "dft", "known_error": "On alloys and other crystals with few anions or none in our tests, it missed measured formation enthalpies by 0.05 eV per atom and volumes by 1.5% on average. Its competing phases and elements may have used any of our builds. Put on one zero, their energies agreed within 0.13 meV per atom in nine of ten, but about one magnetic run in fifty ended in another state."}, "notes": ["A learned potential took the relaxation's first steps, and DFT finished it. No distortion of lower symmetry was looked for, except any that an order of spins or orbitals brings, so the crystal may be unstable against one.", "In our tests the cohesive energies of 22 transition metals missed by 0.4 eV per atom on average, and a compound carries its elements' errors in proportion.", "The states at the Fermi level are averaged over about 0.1 eV.", "A label such as Ca1 counts that element's sites, in the structure's order.", "Our list of phases has no other structure of this formula, so none was compared.", "r²SCAN puts the magnetic metals Cr, Fe and Co too low in energy beside many of their compounds, so one that has been made can seem unstable, most of all where that element is among its competing phases. In our tests, the formation energies of CoSb, Co₂P, Zr₂Co, HfCo₂, FeGe, FeSi and Cr₃Si lay about 0.1 to 0.2 eV per atom above measured ones, but those of Pt's alloys with Cr or Fe (CrPt₃, FePt, FePt₃ and Fe₃Pt) lay about as far below."], "structure": {"cell": {"a": 18.865, "b": 3.904, "c": 9.816, "beta": 117.31}, "sites": [["Ca", "2a", 0, 0, 0], ["Ca", "4i", 0.3603, 0, 0.1716], ["La", "4i", 0.0814, 0, 0.4408], ["La", "4i", 0.2868, 0, 0.6988], ["Co", "4i", 0.3249, 0, 0.4308]], "relaxed_in": "r²SCAN", "before_relaxation": {"source": "a calculated one from the Alexandria database", "space_group": "C2/m", "cell": {"a": 18.812, "b": 3.93, "c": 9.693, "beta": 117.74}, "sites": [["Ca", "2a", 0, 0, 0], ["Ca", "4i", 0.3586, 0, 0.1726], ["La", "4i", 0.0773, 0, 0.437], ["La", "4i", 0.2901, 0, 0.6998], ["Co", "4i", 0.3221, 0, 0.4318]]}}, "values": {"formation_energy_eV_per_atom": null, "energy_above_hull_meV_per_atom": null, "cohesive_energy_eV_per_atom": 3.44, "band_gap_eV": 0.0, "states_at_fermi_level_per_eV_per_atom": 0.75, "unenhanced_sommerfeld_coefficient_mJ_per_K2_per_mol_of_atoms": 1.78, "density_g_per_cm3": 4.1, "volume_Å3_per_atom": 35.69, "magnetic_order": "antiferromagnetic", "kind_of_order_is_decided_in_this_method": true, "net_moment_μB_per_formula_unit": 0.0, "dimensions_of_bonding": 3, "is_polar": false, "nearest_neighbours_Å": {"La–Co": 2.55, "Ca–Co": 2.91, "Ca–La": 3.87}, "neighbours": {"Ca1": "6 La (2 at 3.87 and 4 at 4.22 Å) and 6 Ca (2 at 3.90 and 4 at 4.20 Å) [cuboctahedron]", "Ca2": "1 Co at 2.91 Å, 4 Ca (2 at 3.90 and 2 at 4.20 Å) and 7 La at 3.96 to 4.25 Å", "La1": "2 Co at 2.55 Å (100° apart), 6 La at 3.52 to 3.90 Å and 3 Ca (1 at 3.87 and 2 at 3.96 Å)", "La2": "3 Co (2 at 2.72 and 1 at 3.03 Å), 7 La at 3.52 to 4.00 Å and 5 Ca (2 at 4.05, 1 at 4.19 and 2 at 4.22 Å)", "Co": "5 La (2 at 2.55, 2 at 2.72 and 1 at 3.03 Å) and 1 Ca at 2.91 Å"}, "shortest_distances_of_other_pairs_Å": {"Co–Co": 3.9}, "lowest_mixture_of_other_formulas": [{"formula": "La4Co", "space_group": "I4_1/amd", "share_of_atoms": 0.37, "formation_energy_eV_per_atom": null, "structure_is_from": "Alexandria"}, {"formula": "Ca", "share_of_atoms": 0.333}, {"formula": "LaCo", "space_group": "P6_3/mmc", "share_of_atoms": 0.296, "formation_energy_eV_per_atom": null, "structure_is_from": "our own calculations"}], "energy_above_that_mixture_meV_per_atom": null}, "notes_on_the_results": {"notes": ["The hull is built from a list of measured and predicted phases of these elements, in the same method. Most of those were relaxed by a learned potential and then loosely by DFT, which in a few left the potential's cell as it was. Unlike the crystal, the competing phases and elements weren't searched for opposed orders of spins that no one atom holds, which could lower some of them.", "The formation energy is relative to fcc Ca, double hcp La and ferromagnetic fcc Co (lower in r²SCAN than its usual form).", "Each spin is spread over several atoms or lies between them. The spin density's absolute value adds up to 2.55 μB per formula unit, and the moments within atomic spheres, without their signs, to 0.18. The state that counts as parallel spins has a net moment of 0.35 μB per formula unit, though part of that state's own spin density is opposed, so that its absolute value adds up to 1.35. DFT often gives a metal weak moments that the real one lacks, so this one's may not be real."]}, "run_times": {"relaxation_and_ground_state": ["The learned potential PET-OMat, first guess at the structure, which DFT may not use (9 atoms): 15 s on 4 vCPUs (AMD EPYC).", "r²SCAN single point, 10 runs (9 atoms): from 16 s (96 k-points, light settings) to 1.8 min (96 k-points, spin-polarised, light settings) on 4 vCPUs (AMD EPYC), summing to 12 min.", "r²SCAN relaxation, 5 runs (9 atoms): from 32 s (320 k-points, 4 steps) to 2.5 min (144 k-points, spin-polarised, 7 steps) on 16 vCPUs (AMD EPYC), summing to 8.5 min.", "r²SCAN single point, 19 runs (spin-polarised): from 29 s (9 atoms, 60 k-points, light settings) to 19 min (9 atoms, 320 k-points) on 4 vCPUs (Intel Xeon), summing to 82 min.", "r²SCAN single point, 3 runs (18 atoms, spin-polarised): from 2.8 min (192 k-points) to 7.1 min (160 k-points) on 16 vCPUs (Intel Xeon), summing to 16 min.", "r²SCAN relaxation, 2 runs (18 atoms, spin-polarised): 3.1 min (72 k-points, 6 steps) and 15 min (160 k-points, 2 steps) on 16 vCPUs (Intel Xeon).", "r²SCAN single point with band energies (18 atoms, 160 k-points, bands at 132 k-points, spin-polarised): 5.3 min on 16 vCPUs (Intel Xeon).", "Together these used 19 vCPU-hours."]}}